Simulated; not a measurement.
{"formula": "SrPbHgO2Cl2", "space_group": "Cm", "property": "relaxed structure and formation energy", "method": {"name": "r²SCAN", "program": "dft", "known_error": "On oxides and halides in our tests, it missed measured formation enthalpies by 0.07 eV per atom and volumes by 1% on average. Its competing phases and elements may have used any of our builds. Put on one zero, their energies agreed within 0.13 meV per atom in nine of ten, but about one magnetic run in fifty ended in another state."}, "notes": ["A learned potential took the relaxation's first steps, and DFT finished it. No distortion of lower symmetry was looked for, except any that an order of spins or orbitals brings, so the crystal may be unstable against one.", "The values with spin–orbit coupling rest on a further run, with no atom moved. All the others leave it out. In our tests on four compounds of Pb, formation energies lay 0.12 eV per atom below measured enthalpies on average without the coupling, and 0.03 below with it.", "The hull is built from a list of measured and predicted phases of these elements, in the same method. Most of those were relaxed by a learned potential and then loosely by DFT, which in a few left the potential's cell as it was.", "Without spin–orbit coupling, which lowers free atoms of Tl, Pb, Bi and Po, the cohesive energy is too high.", "A label such as O1 counts that element's sites, in the structure's order.", "Our list of phases has no other structure of this formula, so none was compared.", "The gap in r²SCAN is typically 20 to 30% too narrow, by our tests.", "With spin–orbit coupling a gap in r²SCAN is usually too narrow, so it needn't be nearer the real one than the gap without."], "structure": {"cell": {"a": 11.866, "b": 3.909, "c": 7.826, "beta": 121.72}, "sites": [["Sr", "2a", 0, 0, 0], ["Pb", "2a", 0.3686, 0, 0.5054], ["Hg", "2a", 0.1786, 0, 0.7295], ["O", "2a", 0.3675, 0, 0.8008], ["O", "2a", 0.9898, 0, 0.663], ["Cl", "2a", 0.5741, 0, 0.3447], ["Cl", "2a", 0.7264, 0, 0.0659]], "relaxed_in": "r²SCAN", "before_relaxation": {"source": "a calculated one from the Open Quantum Materials Database", "space_group": "Cm", "cell": {"a": 12.062, "b": 3.946, "c": 7.665, "beta": 121.86}, "sites": [["Sr", "2a", 0, 0, 0], ["Pb", "2a", 0.3739, 0, 0.499], ["Hg", "2a", 0.1835, 0, 0.7324], ["O", "2a", 0.3721, 0, 0.8031], ["O", "2a", 0.9939, 0, 0.6631], ["Cl", "2a", 0.5921, 0, 0.3527], ["Cl", "2a", 0.7408, 0, 0.0709]]}}, "values": {"formation_energy_eV_per_atom": -1.758, "energy_above_hull_meV_per_atom": 0, "cohesive_energy_eV_per_atom": 3.67, "band_gap_eV": 3.24, "gap_is_direct": false, "least_direct_gap_eV": 3.37, "density_g_per_cm3": 6.43, "volume_Å3_per_atom": 22.06, "magnetic_order": "none", "formation_energy_with_spin_orbit_eV_per_atom": -1.72, "band_gap_with_spin_orbit_eV": 3.01, "least_direct_gap_with_spin_orbit_eV": 3.15, "dimensions_of_bonding": 3, "is_polar": true, "nearest_neighbours_Å": {"Hg–O": 2.0, "Pb–O": 2.32, "Sr–O": 2.48, "Sr–Cl": 3.06, "Hg–Cl": 3.08}, "neighbours": {"Sr": "3 O (2 at 2.48 and 1 at 2.58 Å) and 5 Cl (2 at 3.06, 2 at 3.14 and 1 at 3.55 Å)", "Pb": "3 O (1 at 2.32 and 2 at 2.35 Å) and 1 Cl at 3.28 Å [PbO₃Cl, all to one side, with angles of 78, 80, 112 and 141°; 4 more Cl at 3.52 to 3.60 Å]", "Hg": "2 O at 2.00 and 2.02 Å (179° apart) and 4 Cl (2 at 3.08 and 2 at 3.24 Å)", "O1": "1 Hg at 2.00 Å, 1 Pb at 2.32 Å and 2 Sr at 2.48 Å", "O2": "1 Hg at 2.02 Å, 2 Pb at 2.35 Å and 1 Sr at 2.58 Å", "Cl1": "2 Sr at 3.06 Å, 2 Hg at 3.24 Å and 1 Pb at 3.28 Å", "Cl2": "2 Hg at 3.08 Å and 3 Sr (2 at 3.14 and 1 at 3.55 Å)"}, "shortest_distances_of_other_pairs_Å": {"Pb–Hg": 3.51, "Sr–Hg": 3.7, "Sr–Pb": 3.86, "Sr–Sr": 3.91, "Pb–Pb": 3.91, "Hg–Hg": 3.91}, "lowest_mixture_of_other_formulas": [{"formula": "Pb2HgO2Cl2", "space_group": "C2/m", "share_of_atoms": 0.5, "formation_energy_eV_per_atom": -1.164, "structure_is_from": "the Materials Project"}, {"formula": "Sr2HgO2Cl2", "space_group": "C2/m", "share_of_atoms": 0.5, "formation_energy_eV_per_atom": -2.307, "structure_is_by_analogy": true}], "energy_above_that_mixture_meV_per_atom": -22}, "notes_on_the_results": {"notes": ["Through its 3 O and 5 Cl, Sr shares faces with 2 Sr and 1 Hg, edges with 2 Pb and 3 Hg, and corners with 4 Sr, 2 Pb and 4 Hg. Through its 3 O and 1 Cl, Pb shares edges with 2 Sr and 2 Hg, and corners with 2 Sr, 2 Pb (Pb–O–Pb 112°) and 1 Hg. Through its 2 O and 4 Cl, Hg shares a face with 1 Sr, edges with 3 Sr, 2 Pb and 2 Hg, and corners with 4 Sr and 1 Pb.", "The formation energy is relative to fcc Sr (ferromagnetic in r²SCAN, unlike the real metal; the moments lower that metal by about 8 meV per Sr atom), fcc Pb, solid Hg, O₂ molecules and Cl₂ molecules.", "No moments survive from a start with parallel spins.", "The band gap is indirect, from the zone-boundary point k = (1, 0, 0) to the zone-boundary point k = (0, 0, 0.5). The least direct gap lies at the zone-boundary point k = (0, 0, 0.5). Here k is in the reciprocal axes of the conventional cell."]}, "run_times": {"relaxation_and_ground_state": ["The learned potential PET-MAD, first guess at the structure, which DFT may not use (7 atoms): 11 s on 4 vCPUs (AMD EPYC).", "r²SCAN single point, 2 runs (7 atoms): 13 s (45 k-points) and 16 s (60 k-points, spin-polarised) on 4 vCPUs (Intel Xeon).", "r²SCAN relaxation (7 atoms, 60 k-points, 6 steps): 25 s on 4 vCPUs (Intel Xeon).", "r²SCAN relaxation (7 atoms, 240 k-points, 2 steps): 8 s on 16 vCPUs (Intel Xeon).", "r²SCAN single point with band energies, 2 runs (7 atoms, 60 k-points): 12 s (bands at 10 k-points) and 27 s (bands at 113 k-points) on 4 vCPUs (Intel Xeon).", "r²SCAN+SOC single point with band energies (7 atoms, 45 k-points, bands at 12 k-points): 23 s on 4 vCPUs (Intel Xeon).", "r²SCAN+SOC single point with band energies (7 atoms, 45 k-points, with a search for the band edges over many further k-points): 15 s on 16 vCPUs (Intel Xeon).", "Together these used 15 vCPU-minutes."]}}